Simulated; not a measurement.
{"formula": "ScAlN2", "space_group": "Pmc2_1", "property": "core-level shift in X-ray photoemission", "of": {"line": "Sc 2p", "reference": "scandium, in space group 194"}, "method": {"name": "r²SCAN without spin–orbit coupling, with a core electron taken out of one atom in a supercell of 64 atoms, and the valence electrons relaxed (ΔSCF). Our own script subtracts the reference crystal's result", "program": "VASP 6.6.1, with our DFT code and pydefect 0.10.1 for a charged supercell's images", "known_error": "In our tests on 31 lines of mostly covalent crystals with a gap and no oxygen or halogen, it missed the measured shifts by 0.3 eV on average, usually too high, and by about 0.9 in diamond, AlN and ZnS, while in ionic oxides most shifts were about 1 eV too high."}, "notes": ["The hole leaves the supercell charged. The screening part includes a correction of +0.42 eV for its periodic images, with the electrons' permittivity of 5.2 to 5.6 that our DFT code gives in r²SCAN.", "Counted from the valence band's top, as the known error's measurements of such crystals are too, a shift tells as much of that top as of the atom's charge. Counted from the Fermi level, as most spectra are, the line would lie higher by up to that top's real distance from the conduction band. The top is r²SCAN's, whose error differs between kinds of state, so a small shift between two crystals with unlike tops may be the functional's.", "A positive shift is a higher binding energy than the reference's. The initial-state part is from the level's depth in the ground state, and the screening part is positive where the hole is screened less well than in the reference. Satellites, vibrations and surfaces are left out.", "The level's depth is from the crystal's own cell, and the screening part from two runs of the supercell with the same settings, with the hole and without. There the hole's atom is a species of its own, and the others may have softer PAW files.", "The reference was calculated at its measured structure.", "The remaining notes are on the crystal's structure and ground state.", "The gap in r²SCAN is typically 20 to 30% too narrow, by our tests."], "structure": {"cell": {"a": 3.323, "b": 5.904, "c": 4.952}, "sites": [["Sc", "2a", 0, 0.1755, 0], ["Al", "2b", 0.5, 0.3403, 0.4814], ["N", "2a", 0, 0.1831, 0.5643], ["N", "2b", 0.5, 0.3594, 0.1015]], "relaxed_in": "r²SCAN", "starting_structure": "an ordered model of a disordered alloy, made by putting other elements into a structure from the Materials Project or the Crystallography Open Database and relaxing it with the learned potential PET-OMat"}, "values": {"binding_energy_from_the_valence_band_top_eV": 397.93, "binding_energy_shift_eV": -0.37, "initial_state_part_eV": -2.42, "screening_part_eV": 2.06, "counted_from": "the valence band's top", "reference_counted_from": "the Fermi level"}, "ground_state": {"method": "r²SCAN", "program": "our DFT code", "energy_above_hull_meV_per_atom": 197, "magnetic_order": "none"}, "notes_on_the_results": {"notes": ["The remaining notes are on the crystal's structure and ground state.", "Another structure of this formula, one from the Materials Project in space group Pna2_1, lies 20 meV per atom below the crystal."]}, "run_times": {"this_property": ["Our DFT code, r²SCAN DFPT permittivity and Born charges with their ground state (8 atoms, 90 k-points, further k-points of its own for the field's response): 16 s on 4 vCPUs (AMD EPYC).", "pydefect, image-charge correction: 3 s on 4 vCPUs (Intel Xeon).", "Its runs, timed or not, include those on its reference."]}}